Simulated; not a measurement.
{"material": "amorphous SrTiO₃", "nominal_atomic_percent": {"O": 60.0, "Sr": 20.0, "Ti": 20.0}, "how_its_cells_were_made": "The learned potential PET-MAD-S 1.6 cooled 6 melts of about 100 atoms (starting temperature 3400 to 4200 K) at 75 to 93 K/ps, with its pressure corrected to DFT's, to 45% of their starting temperature, and then to 300 K in a few ps. VASP, in r²SCAN+rVV10 without spin, then relaxed each glass's atoms and volume at 0 K. Springs kept the hot anions from pairing. So fast a quench leaves more disorder than a real glass has, and the composition may really crystallise or unmix.", "cells": 6, "density": {"method": "The volume that VASP's r²SCAN+rVV10 gave after the learned potential's quench.", "known_error": "It was 4% from the measured density (root mean square) in 45 oxide glasses and dense films.", "g_per_cm3": 4.16}, "thermal_conductivity": {"method": "Calculated by the harmonic theory of Allen and Feldman, in r²SCAN+rVV10 without spin, by our plane-wave PAW DFT code. That relaxed each cell's atoms again at its volume, to 0.003 eV/Å, and found its force constants by perturbation theory, at 500 eV and Γ. They were interpolated to 4×4×4 wavevectors, with the long-ranged forces of the Born charges. A mode's diffusivity sums its couplings to the others by the heat flux, and we gave that sum's delta function a Gaussian's standard deviation of 0.96 to 0.99 meV, which is four spacings of the lower half of the modes. The modes have Bose–Einstein statistics, and the structure is frozen at every temperature. Anharmonicity, the long free paths of sound waves, any electrons' heat and a film's interfaces are left out.", "known_error": "It usually reads low, and it failed its check on films. For about 55 bulk oxide glasses at room temperature, it gave a median 0.8 of the measured value, and 0.65 to 1.1 for eight in ten. About a quarter of those were measured as diffusivities, which we multiplied by our own heat capacities. For 19 oxide and nitride films the median was 0.8 too, but that range was 0.5 to 1.6, and it predicted the changes between one laboratory's films no better than assuming none. In–Zn and In–Ga–Zn oxides read 0.45 to 0.75, and no oxide of Hf or Zr could be checked. Other temperatures are nearly unchecked, and the cold values can be much lower still, as Si₃N₄'s was at 100 K.", "numerical_tests": "In tests on three to fourteen oxide cells each, other k-points, a higher cutoff or HSE06 moved the value at 300 K by under 2%. Twice the atoms moved Al₂O₃'s by 2%, and SiO₂'s by −1 ± 8%. VASP's force constants, with our own sum, agreed within 3% in two cells.", "cautions": ["Some of these results are doubtful; see the notes after them."], "at_300_k_w_per_m_k": 0.71, "its_standard_error_over_the_cells": 0.02, "by_cell_at_300_k_w_per_m_k": {"1": 0.72, "2": 0.703, "3": 0.759, "4": 0.697, "5": 0.638, "6": 0.742}, "thermal_diffusivity_at_300_k_mm2_per_s": 0.324, "by_temperature_w_per_m_k": {"100 K": 0.41, "150 K": 0.53, "200 K": 0.611, "250 K": 0.668, "300 K": 0.71, "400 K": 0.762, "500 K": 0.792, "600 K": 0.81}, "notes_on_the_results": {"cautions": ["In cells 1, 2 and 3, some interpolated modes away from Γ are imaginary, and are left out."]}}, "minimum_thermal_conductivity": {"method": "Cahill and Pohl's formula, for comparison, with the speeds of sound from Voigt's averages of VASP's r²SCAN+rVV10 elastic constants. For those a learned potential proposed how the ions follow a strain.", "known_error": "For about 75 oxides and nitrides, the value at 300 K was a median 1.0 times the measured one, and 0.7 to 1.6 for eight in ten. Such cells' Young's moduli average about a fifth under the measured ones, so the speeds are probably a tenth low.", "longitudinal_and_transverse_speeds_km_per_s": [5.01, 2.59], "at_300_k_w_per_m_k": 0.85, "at_high_temperature_w_per_m_k": 0.95}, "thermodynamics": {"method": "Our harmonic sums over the same r²SCAN+rVV10 modes of our DFT code, at constant volume.", "known_error": "They weren't checked against measurements. They leave out anharmonicity, expansion, the glass transition and the configurational entropy.", "heat_capacity_j_per_g_k": {"100 K": 0.241, "150 K": 0.349, "200 K": 0.427, "250 K": 0.485, "300 K": 0.527, "400 K": 0.581, "500 K": 0.611, "600 K": 0.63}, "vibrational_entropy_at_300_k_j_per_k_and_mole_of_atoms": 21.8, "zero_point_energy_mev_per_atom": 64.2}, "vibrations": {"method": "Our sums over the same harmonic r²SCAN+rVV10 modes and Allen–Feldman diffusivities of our DFT code, with the cells pooled. A participation ratio is 1 where all atoms share a mode's energy equally.", "known_error": "They weren't checked against measurements. In four cells of various glasses, VASP's wavenumbers agreed within about 5 cm⁻¹ (root mean square). So small a cell describes the lowest band poorly, and overstates a localised mode's participation ratio.", "columns": ["per cent of the modes", "their mean diffusivity in mm²/s", "per cent of the conductivity at 300 K", "their mean participation ratio at Γ", "per cent of the infrared intensity at Γ, by the Born charges of every cell"], "by_wavenumber_per_cm": {"0 to 50": [2.3, 0.875, 7.8, 0.22, 0.2], "50 to 100": [8.9, 0.533, 18.6, 0.24, 1.1], "100 to 150": [11.2, 0.427, 18.5, 0.29, 2.4], "150 to 200": [10.0, 0.335, 12.6, 0.41, 4.6], "200 to 250": [9.9, 0.261, 9.3, 0.44, 5.2], "250 to 300": [8.3, 0.226, 6.5, 0.39, 5.5], "300 to 350": [8.0, 0.232, 6.1, 0.36, 7.1], "350 to 400": [7.5, 0.239, 5.5, 0.33, 7.7], "400 to 450": [6.2, 0.219, 3.8, 0.31, 6.3], "450 to 500": [4.2, 0.184, 2.0, 0.22, 5.9], "500 to 550": [3.4, 0.171, 1.4, 0.16, 6.5], "550 to 600": [2.7, 0.206, 1.2, 0.16, 8.5], "600 to 650": [3.3, 0.224, 1.5, 0.19, 11.0], "650 to 700": [3.7, 0.247, 1.6, 0.22, 13.6], "700 to 750": [3.3, 0.278, 1.4, 0.23, 7.9], "750 to 800": [3.7, 0.246, 1.3, 0.2, 3.4], "800 to 850": [2.9, 0.191, 0.7, 0.12, 2.5], "850 to 900": [0.7, 0.164, 0.1, 0.08, 0.7]}}, "dielectric_response": {"method": "Perturbation theory in r²SCAN+rVV10 by our DFT code, on a shifted 2×2×2 mesh, with the ions' part from the harmonic modes at Γ. One soft mode can dominate that part in a cell, so these are medians over every cell.", "known_error": "These weren't themselves checked against measurements. In 356 oxide cells both constants were a median 2% above those of a method in VASP, whose static constant erred by about 25% against measured oxides. That one was 1.6 to 1.8 times too high for five of nine films with much La or Zr, and only 0.4 to 0.6 of the four highest measured constants, those of Nb₂O₅, SrTa₂O₆, LaLuO₃ and a bismuth borate.", "electronic_dielectric_constant": 3.76, "static_dielectric_constant": 14.8, "mean_born_charges_e": {"O": -2.21, "Sr": 2.58, "Ti": 4.04}}, "run_times": ["r²SCAN+rVV10 relaxation, perturbation theory with a field and Allen–Feldman sums in our DFT code, 6 runs (100 atoms): 477 to 940 s each on 16 vCPUs (AMD EPYC, Intel Xeon)."]}